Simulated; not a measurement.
{"title": "Ge₂H₆(g) → GeH₃* + GeH₃*, at whichever two nearby dimer atoms give the lowest path (bare Si and bare Si) on Si(001)-2×1, strained by −1.5% in its plane", "sort": "dissociative adsorption", "process": "epitaxy on Si from the vapour, or its doping, pretreatment or contamination", "equation": "Ge₂H₆(g) → GeH₃* + GeH₃*", "surface": "Si(001)-2×1, strained by −1.5% in its plane: rows of dimers, eight to a cell. It is clean. The site is whichever two nearby dimer atoms give the lowest path (Si and Si), which are bare. In the equation, * marks a group on the surface.", "molecules": ["digermane"], "series": [{"series": "dissociative adsorption, as the strain changes (reaction: Ge₂H₆(g) → GeH₃* + GeH₃*; crystal: Si; face: (001)-2×1; cover of the other sites: none; at whichever two nearby dimer atoms give the lowest path (bare Si and bare Si))", "what_changes": "the strain", "here": "strained by −1.5% in its plane"}, {"series": "dissociative adsorption, as the reaction changes (crystal: Si; face: (001)-2×1; cover of the other sites: none; strain: strained by −1.5% in its plane; at whichever two nearby dimer atoms give the lowest path (bare Si and bare Si))", "what_changes": "the reaction", "here": "Ge₂H₆(g) → GeH₃* + GeH₃*"}, {"series": "dissociative adsorption, as the crystal changes (reaction: Ge₂H₆(g) → GeH₃* + GeH₃*; face: (001)-2×1; cover of the other sites: none; site: whichever two nearby dimer atoms give the lowest path; strain: strained by −1.5% in its plane)", "what_changes": "the crystal", "here": "Si, at whichever two nearby dimer atoms give the lowest path (bare Si and bare Si)"}], "method": {"slab": "The slab has 7 atomic layers, and was built, before its strain, at the bulk's r²SCAN+rVV10 lattice constants. Its lowest two layers are held, as is the underside's ending of H. The top's reconstruction and cover were chosen, and weren't tested against others. For this record DFT relaxed all but the 64 held atoms of the slab's 144 (Si₁₁₂H₃₂), in a periodic cell of 15.14 by 15.14 Å at 90° (2.29 nm²) that is 27.5 Å high.", "dft": "Plane-wave PAW DFT in our DFT code, with a cutoff of 510 eV (around which the plane waves fade out), the single k-point (0.25, 0.25), Gaussian smearing of 0.02 eV and a dipole correction. Each gas is one molecule in a box, at the same cutoff. Structures were converged on r²SCAN+rVV10's own forces, to 0.03 eV/Å unless a doubt says otherwise, by our optimiser, in which a learned potential only chooses the next point. Each energy is then a single point with a search for lower electronic states, magnetic ones included. The values in HSE06-D3(BJ), rev-vdW-DF2 and RPBE are such single points on r²SCAN+rVV10's structures, and not those methods' own minima or saddles. RPBE has no dispersion term, so can put a state that dispersion binds, as it does a large adsorbed molecule, far too high.", "search": "Paths were searched with the potential PET-MAD (PET-MAD-S 1.6, learned from r²SCAN without spin), with D3(BJ) added. From 10 choices of reacting atoms it relaxed 112 poses with the bonds half made, tried to climb from 17 of them to saddles, and drove the bonds from 26 other starts, and found 10 paths, repeats included. The choices were of these sorts: the two halves go to the two atoms of one dimer; the two halves go to neighbouring atoms of two dimers in one row; the two halves go to facing atoms of two dimer rows; the two halves go to opposite ends of two neighbouring dimers. 2 of the lowest paths were then tried in DFT. The record gives one that runs downhill from the gas if there is one, and otherwise the lowest, preferring those without side reactions. Each saddle has a negative curvature in DFT, and was followed down on both sides. A lower path, or another reaction altogether, may exist. Any barrier between the gas and the path's start wasn't searched for in DFT.", "zero_point_terms": "They are harmonic, from the vibrations of 16 atoms at and around the reacting bonds, with all the others held. Each is for r²SCAN+rVV10's own states, and needn't suit a method whose value is between others.", "warnings": "The optimiser's points go through the program's interface for dynamics, which can warn of a trajectory's energy whenever the search jumps to an unrelated structure. A real change of electronic state at a given structure shows against its single point, and is then listed as a doubt."}, "known_errors": ["This sort of step missed our check against measurements. Against 3 measured activation energies of hydrides' and HCl's sticking on Si(001) and Ge(001), with zero-point terms added and the lowest of our mechanisms for each, r²SCAN+rVV10 was off by 0.33 eV on average (98% of their mean size), and too low in each. On the same structures the error was 0.26 eV (77%) in HSE06-D3(BJ), 0.21 eV (62%) in rev-vdW-DF2, 0.19 eV (57%) in RPBE. An apparent activation energy of sticking is only a rough measure of the saddle's energy from the gas.", "In 94 random steps of this kind, a second search with two to four times the tries found a path more than 0.1 eV lower, or one with no barrier, in 6, where barriers averaged 1.0 eV. Six slower ones hadn't ended, and neither search can find a mechanism that wasn't among its routes.", "On our structures, mostly of non-metals, VASP's single points repeated 133 of r²SCAN+rVV10's barriers to 0.008 eV on average (1% of their mean size), and 159 reaction energies to 0.012 eV (1%). A finer k-mesh moved such values by under 0.01 eV on average (under 1%), and by 0.17 eV at most.", "Energies are electronic ones, extrapolated to no smearing, with no zero-point, thermal or entropy terms and no spin–orbit coupling. They hold for this slab and coverage, and the slab's size wasn't varied for this case."], "doubts": ["Some of these results are doubtful; see the notes after them."], "reacting_bonds": {"site_and_mechanism": "the two halves go to facing atoms of two dimer rows", "bonds_to_form": ["Ge145–Si10", "Ge146–Si11"], "bonds_to_break": ["Ge145–Ge146"]}, "outcome": "One saddle was found on the path.", "values": [{"quantity": "barrier", "definition": "The energy of the saddle less that of the adsorbed complex. The path itself starts 0.06 eV above the latter, and no barrier between those two was calculated.", "eV": {"r²SCAN+rVV10": 0.62, "HSE06-D3(BJ)": 0.55, "rev-vdW-DF2": 0.6, "RPBE": 0.82}, "agreement": "The slab's 3 methods with dispersion span 0.07 eV, or 11% of r²SCAN+rVV10's value.", "zero_point_term_to_add_eV": {"r²SCAN+rVV10": 0.0}}, {"quantity": "saddle's energy from the gas", "definition": "The energy of the saddle less that of the reactants apart. It's negative where the saddle lies below the gas's level.", "eV": {"r²SCAN+rVV10": -0.06, "HSE06-D3(BJ)": -0.32, "rev-vdW-DF2": -0.04, "RPBE": 0.84}, "agreement": "The slab's 3 methods with dispersion agree on the sign, and span 0.28 eV. RPBE, without dispersion, has the opposite sign to r²SCAN+rVV10.", "zero_point_term_to_add_eV": {"r²SCAN+rVV10": 0.01}}, {"quantity": "reverse barrier", "definition": "The energy of the saddle less that of the path's end.", "eV": {"r²SCAN+rVV10": 2.1, "HSE06-D3(BJ)": 1.96, "rev-vdW-DF2": 1.68, "RPBE": 1.94}, "agreement": "The slab's 3 methods with dispersion span 0.42 eV, or 20% of r²SCAN+rVV10's value.", "zero_point_term_to_add_eV": {"r²SCAN+rVV10": -0.04}}, {"quantity": "adsorption energy", "definition": "The energy of the adsorbed complex less that of the reactants apart. It's negative where the gas binds, before it reacts. Only places near the reacting sites were searched.", "eV": {"r²SCAN+rVV10": -0.68, "HSE06-D3(BJ)": -0.88, "rev-vdW-DF2": -0.65, "RPBE": 0.02}, "agreement": "The slab's 3 methods with dispersion agree on the sign, and span 0.23 eV, or 34% of r²SCAN+rVV10's value.", "zero_point_term_to_add_eV": {"r²SCAN+rVV10": 0.01}}, {"quantity": "reaction energy", "definition": "The energy of the path's end less that of the reactants apart. It's negative where the step releases energy. The product is the minimum in which this path ends, relaxed again from a start with unpaired spins, and may not be the lowest.", "eV": {"r²SCAN+rVV10": -2.16, "HSE06-D3(BJ)": -2.28, "rev-vdW-DF2": -1.72, "RPBE": -1.1}, "agreement": "The slab's 3 methods with dispersion agree on the sign, and span 0.56 eV, or 26% of r²SCAN+rVV10's value. RPBE, without dispersion, has the same sign as r²SCAN+rVV10.", "zero_point_term_to_add_eV": {"r²SCAN+rVV10": 0.05}}, {"quantity": "reaction energy to the lowest product found", "definition": "The same equation's energy, to the lowest product of a separate search over sites and conformers, which a learned potential proposed and DFT relaxed. No path to that product was calculated. This case's series take this value. Its route or site, before it relaxed: the two halves go to the two atoms of one dimer. In it Si11 is bonded to Si23, Si27, Ge146 and Si12; Si12 is bonded to Si28, Si24, Ge145 and Si11; Ge145 is bonded to H150, H152, H151 and Si12; Ge146 is bonded to H149, H147, H148 and Si11.", "eV": {"r²SCAN+rVV10": -2.54, "HSE06-D3(BJ)": -2.73, "rev-vdW-DF2": -2.32, "RPBE": -1.69}, "agreement": "The slab's 3 methods with dispersion agree on the sign, and span 0.41 eV, or 16% of r²SCAN+rVV10's value. RPBE, without dispersion, has the same sign as r²SCAN+rVV10."}], "rate_constants": {"about": "log₁₀ of rates in s⁻¹ over one saddle at one site, by harmonic transition-state theory. Each takes its method's energies, and r²SCAN+rVV10's quantum vibrations of the atoms that the zero-point terms cover, with those under 50 cm⁻¹ raised to that. The spread is that of the methods with dispersion. It isn't the whole error, since tunnelling, other paths, anharmonic motion and the other atoms' entropy are left out. None is given where a barrier is too low for the theory, or from a molecule that the method binds by under 3kT. They haven't been checked against measurements, and aren't rates of growth or etching.", "tables": [{"of": "From the gas over the saddle. It's for a free site and an ideal gas at 1 Torr, and holds while adsorbed molecules mostly desorb again. None is given where they would mostly fill the site.", "rates": [{"celsius": 400, "log10_per_second": {"r²SCAN+rVV10": 1.6, "HSE06-D3(BJ)": 3.5, "rev-vdW-DF2": 1.4, "RPBE": -5.2}, "spread_in_decades": 2.1}, {"celsius": 600, "log10_per_second": {"r²SCAN+rVV10": 1.7, "HSE06-D3(BJ)": 3.2, "rev-vdW-DF2": 1.6, "RPBE": -3.5}, "spread_in_decades": 1.6}, {"celsius": 800, "log10_per_second": {"r²SCAN+rVV10": 1.8, "HSE06-D3(BJ)": 3.0, "rev-vdW-DF2": 1.7, "RPBE": -2.4}, "spread_in_decades": 1.3}, {"celsius": 1000, "log10_per_second": {"r²SCAN+rVV10": 1.9, "HSE06-D3(BJ)": 2.9, "rev-vdW-DF2": 1.8, "RPBE": -1.7}, "spread_in_decades": 1.1}]}, {"of": "From the adsorbed complex over the saddle. The molecule can desorb instead, so this doesn't rank gases by how readily they react.", "rates": [{"celsius": 400, "log10_per_second": {"r²SCAN+rVV10": 7.9, "HSE06-D3(BJ)": 8.5, "rev-vdW-DF2": 8.1, "RPBE": null}, "spread_in_decades": 0.6}, {"celsius": 600, "log10_per_second": {"r²SCAN+rVV10": 9.0, "HSE06-D3(BJ)": 9.4, "rev-vdW-DF2": 9.1, "RPBE": null}, "spread_in_decades": 0.4}, {"celsius": 800, "log10_per_second": {"r²SCAN+rVV10": 9.7, "HSE06-D3(BJ)": 10.0, "rev-vdW-DF2": 9.8, "RPBE": null}, "spread_in_decades": 0.3}, {"celsius": 1000, "log10_per_second": {"r²SCAN+rVV10": 10.2, "HSE06-D3(BJ)": 10.4, "rev-vdW-DF2": 10.2, "RPBE": null}, "spread_in_decades": 0.2}]}, {"of": "Backwards from the path's end over the saddle.", "rates": [{"celsius": 400, "log10_per_second": {"r²SCAN+rVV10": -2.6, "HSE06-D3(BJ)": -1.5, "rev-vdW-DF2": 0.6, "RPBE": -1.4}, "spread_in_decades": 3.2}, {"celsius": 600, "log10_per_second": {"r²SCAN+rVV10": 1.0, "HSE06-D3(BJ)": 1.8, "rev-vdW-DF2": 3.4, "RPBE": 1.9}, "spread_in_decades": 2.4}, {"celsius": 800, "log10_per_second": {"r²SCAN+rVV10": 3.2, "HSE06-D3(BJ)": 3.9, "rev-vdW-DF2": 5.2, "RPBE": 4.0}, "spread_in_decades": 2.0}, {"celsius": 1000, "log10_per_second": {"r²SCAN+rVV10": 4.8, "HSE06-D3(BJ)": 5.4, "rev-vdW-DF2": 6.5, "RPBE": 5.4}, "spread_in_decades": 1.7}]}]}, "notes": ["HSE06-D3(BJ)'s values are less sure, since the program warned of the surface before the step, the saddle, the path's end and the adsorbed complex (dispersion reference change)."], "states": {"about": "All of these are r²SCAN+rVV10's, unless a key names another method. An atom's number is its place in the cell, and a bonded neighbour is any atom within about 1.3 times the sum of the covalent radii, which at a saddle can be a mere contact. Energies count from the surface before the step, with any arriving gas far away. An imaginary wavenumber is from DFT's curvature along a direction that the optimiser's model gave, so its size is a lower limit. Stiff vibrations are the harmonic ones above 1300 cm⁻¹, of the atoms around the reacting bonds alone. Bader's charges are left out where their basins were doubtful, and on a slab with covalent bonds between like atoms, where their signs can mislead. Löwdin's are on another scale, and are too positive by the electrons that their orbitals miss, as their mean shows. Atoms' moments are Hirshfeld's. A slab's gap and edges are those of the whole thin slab at its k-points, surface states and underside included, so they aren't the material's own. Those points omit Γ, so they can overstate even the slab's gap, and serve only to compare states. Where a molecule has no bound empty level, its LUMO is a state of its box. The dipole is the whole cell's, and is positive where its positive end is on top.", "in_order": [{"state": "the surface before the step", "is": "a minimum", "bonded_neighbours_Å": {"Si10": "Si9 2.34, Si22 2.38, Si26 2.38", "Si11": "Si27 2.32, Si23 2.32, Si12 2.34"}, "loewdin_charges_e": {"Si10": -0.12, "Si11": 0.25, "mean of all atoms": 0.04}, "gap_eV": {"r²SCAN+rVV10": 0.74, "HSE06-D3(BJ)": 1.13}, "band_edges_from_the_vacuum_eV": {"r²SCAN+rVV10": {"highest_filled": -5.41, "lowest_empty": -4.67}, "HSE06-D3(BJ)": {"highest_filled": -5.58, "lowest_empty": -4.45}}, "dipole_e_Å": -0.3}, {"state": "the arriving gas", "is": "a molecule of Ge₂H₆", "lengths_Å": {"Ge145–Ge146": 2.4}, "stiff_vibrations_per_cm": [2136, 2141, 2145, 2146, 2155, 2156], "bonded_neighbours_Å": {"Ge145": "H152 1.52, H151 1.52, H150 1.52, Ge146 2.40", "Ge146": "H148 1.52, H149 1.52, H147 1.52, Ge145 2.40"}, "loewdin_charges_e": {"Ge145": 0.28, "Ge146": 0.28, "mean of all atoms": 0.04}, "homo_lumo_gap_eV": {"r²SCAN+rVV10": 6.99, "HSE06-D3(BJ)": 7.16}}, {"state": "the adsorbed complex", "is": "a minimum off the path, the lowest that was found with the gas whole, which may lie at another site", "energy_eV": -0.68, "lengths_Å": {"Ge145–Ge146": 2.41, "H149–Si11": 1.76, "Ge146–Si11": 3.22}, "stiff_vibrations_per_cm": [1742, 2130, 2139, 2149, 2159, 2173], "bonded_neighbours_Å": {"Si11": "H149 1.76, Si27 2.33, Si23 2.34, Si12 2.40", "Ge145": "H151 1.52, H152 1.52, H150 1.52, Ge146 2.41", "Ge146": "H147 1.52, H148 1.52, H149 1.62, Ge145 2.41", "H149": "Ge146 1.62, Si11 1.76"}, "loewdin_charges_e": {"Si11": 0.24, "Ge145": 0.29, "Ge146": 0.39, "H149": -0.07, "mean of all atoms": 0.04}, "gap_eV": {"r²SCAN+rVV10": 0.76, "HSE06-D3(BJ)": 1.14}, "dipole_e_Å": 0.16, "other_bonds_since_the_reactants": "Si11–H149 formed"}, {"state": "the path's start", "is": "a minimum", "energy_eV": -0.62, "lengths_Å": {"Ge145–Si10": 4.51, "Ge146–Si11": 4.27, "Ge145–Ge146": 2.4}, "other_bonds_since_the_reactants": "Si11–H152 formed"}, {"state": "the saddle", "is": "a saddle", "energy_eV": -0.06, "lengths_Å": {"Ge145–Si10": 3.04, "Ge146–Si11": 2.8, "Ge145–Ge146": 2.58}, "angles_deg": {"Ge146–Ge145–Si10": 178, "Ge145–Ge146–Si11": 72}, "imaginary_wavenumber_per_cm": 114, "stiff_vibrations_per_cm": [2025, 2131, 2140, 2160, 2189, 2190], "bonded_neighbours_Å": {"Si10": "Si9 2.34, Si22 2.37, Si26 2.37", "Si11": "Si23 2.35, Si27 2.35, Si12 2.42, Ge146 2.80", "Ge145": "H152 1.51, H150 1.52, H151 1.52, Ge146 2.58", "Ge146": "H147 1.52, H149 1.52, H148 1.55, Ge145 2.58, Si11 2.80"}, "loewdin_charges_e": {"Si10": -0.13, "Si11": 0.2, "Ge145": 0.32, "Ge146": 0.21, "mean of all atoms": 0.04}, "gap_eV": {"r²SCAN+rVV10": 0.69, "HSE06-D3(BJ)": 1.07}, "dipole_e_Å": -0.03}, {"state": "the path's end", "is": "a minimum", "energy_eV": -2.16, "lengths_Å": {"Ge145–Si10": 2.38, "Ge146–Si11": 2.38, "Ge145–Ge146": 4.1}, "stiff_vibrations_per_cm": [2117, 2120, 2127, 2138, 2142, 2146], "bonded_neighbours_Å": {"Si10": "Si26 2.35, Si22 2.35, Si9 2.38, Ge145 2.38", "Si11": "Si23 2.35, Si27 2.36, Si12 2.39, Ge146 2.38", "Ge145": "H150 1.52, H152 1.53, H151 1.53, Si10 2.38", "Ge146": "H147 1.52, H148 1.53, H149 1.53, Si11 2.38"}, "loewdin_charges_e": {"Si10": 0.06, "Si11": 0.04, "Ge145": 0.26, "Ge146": 0.25, "mean of all atoms": 0.04}, "moments_muB": {"cell": 0.0, "Si9": 0.57, "Si12": -0.56}, "gap_eV": {"r²SCAN+rVV10": 0.66, "HSE06-D3(BJ)": 1.0}, "dipole_e_Å": -0.15}]}, "structures": {"about": "Positions in Å of the reacting groups and the atoms that hold them, with the vacuum along +z. The slab is periodic in its plane, so two bonded atoms may be printed a cell apart. The minima and saddles are r²SCAN+rVV10's.", "the path's start": "Si9 0.98 7.57 14.63; Si10 3.20 7.58 15.39; Si11 8.47 7.58 14.79; Si12 10.78 7.58 15.42; Si22 3.69 5.79 13.89; Si23 7.69 5.58 13.87; Si26 3.69 9.36 13.89; Si27 7.69 9.57 13.85; Ge145 7.09 7.05 17.62; Ge146 9.00 6.20 18.80; H147 9.79 7.39 19.32; H148 8.46 5.38 19.97; H149 9.84 5.34 17.88; H150 6.09 6.04 17.06; H151 6.36 8.21 18.29; H152 7.63 7.81 16.30", "the saddle": "Si9 0.90 7.57 14.62; Si10 3.13 7.57 15.32; Si11 8.51 7.57 14.91; Si12 10.87 7.57 15.40; Si22 3.68 5.78 13.87; Si23 7.71 5.60 13.90; Si26 3.68 9.37 13.86; Si27 7.71 9.54 13.90; Ge145 5.86 7.56 16.65; Ge146 8.23 7.55 17.69; H147 9.06 8.82 17.76; H148 7.37 7.53 18.98; H149 9.06 6.28 17.73; H150 5.41 6.25 17.27; H151 5.40 8.83 17.34; H152 5.82 7.60 15.14", "the path's end": "Si9 0.62 7.57 14.98; Si10 2.99 7.60 15.11; Si11 8.19 7.55 15.10; Si12 10.58 7.57 15.01; Si22 3.70 5.73 13.87; Si23 7.69 5.61 13.88; Si26 3.67 9.44 13.82; Si27 7.67 9.52 13.92; Ge145 3.64 7.95 17.37; Ge146 7.69 7.28 17.41; H147 7.53 8.62 18.12; H148 6.42 6.45 17.60; H149 8.84 6.51 18.05; H150 3.79 6.66 18.16; H151 2.54 8.80 18.00; H152 4.95 8.74 17.43"}, "notes_on_the_results": {"doubts": ["A further relaxation, which began with an unpaired electron on each lone dangling bond, lowered the path's end by 0.21 eV in r²SCAN+rVV10, and the values use that form. The way to it wasn't calculated, and any other state with two such bonds may be too high by about as much.", "The program warned of the lowest product in HSE06-D3(BJ) (dispersion reference change)."]}, "run_times": ["relaxations with the learned potential PET-MAD and D3(BJ) (144 atoms): 43 s on 8 vCPUs (AMD EPYC).", "r²SCAN+rVV10 relaxation in our DFT code, with the learned potential PET-MAD choosing the steps, 12 runs (144 to 154 atoms): 68 to 558 s each on 16 vCPUs (AMD EPYC, Intel Xeon, Intel Xeon 6975P-C).", "r²SCAN+rVV10 single point in our DFT code, with a search for lower electronic states, 14 runs (144 to 152 atoms): 213 to 1,554 s each on 16 vCPUs (AMD EPYC, Intel Xeon, Intel Xeon 6975P-C).", "search for the step's paths with the learned potential PET-MAD and D3(BJ) (152 atoms): 11,741 s on 16 vCPUs (AMD EPYC).", "r²SCAN+rVV10 relaxation of a molecule in our DFT code, with the learned potential PET-MAD choosing the steps (8 atoms): 21 s on 8 vCPUs (AMD EPYC).", "r²SCAN+rVV10 single point of a molecule in our DFT code, with a search for lower electronic states (8 atoms): 20 s on 8 vCPUs (AMD EPYC).", "r²SCAN+rVV10 search for saddles and their ends in our DFT code, with the learned potential PET-MAD choosing the steps (152 atoms): 1,279 s on 16 vCPUs (AMD EPYC).", "rev-vdW-DF2 single point of a molecule in our DFT code, with a search for lower electronic states (8 atoms): 14 s on 8 vCPUs (AMD EPYC).", "RPBE single point of a molecule in our DFT code, with a search for lower electronic states (8 atoms): 6 s on 8 vCPUs (AMD EPYC).", "HSE06-D3(BJ) single point of a molecule in our DFT code, with a search for lower electronic states (8 atoms): 18 s on 8 vCPUs (AMD EPYC).", "rev-vdW-DF2 single point in our DFT code, with a search for lower electronic states, 2 runs (144 to 152 atoms): 114 to 184 s each on 16 vCPUs (Intel Xeon).", "RPBE single point in our DFT code, with a search for lower electronic states, 2 runs (144 to 152 atoms): 58 to 187 s each on 16 vCPUs (AMD EPYC, Intel Xeon).", "HSE06-D3(BJ) single point in our DFT code, with a search for lower electronic states (144 atoms): 17 s on one H200.", "rev-vdW-DF2 single points on 3 structures in our DFT code, with a search for lower electronic states (152 atoms): 385 s on 16 vCPUs (AMD EPYC).", "RPBE single points on 3 structures in our DFT code, with a search for lower electronic states (152 atoms): 225 s on 16 vCPUs (AMD EPYC).", "HSE06-D3(BJ) single points on 3 structures in our DFT code, with a search for lower electronic states (152 atoms): 1,908 s on 16 vCPUs (AMD EPYC).", "r²SCAN+rVV10 force constants by finite differences in our DFT code, 4 runs (144 to 152 atoms): 688 to 3,517 s each on 16 vCPUs (AMD EPYC).", "r²SCAN+rVV10 force constants by finite differences in our DFT code (8 atoms): 106 s on 8 vCPUs (AMD EPYC).", "search for the lowest product with the learned potential PET-MAD and D3(BJ) (152 atoms): 415 s on 16 vCPUs (AMD EPYC).", "HSE06-D3(BJ) single point in our DFT code, with a search for lower electronic states (152 atoms): 1,895 s on 16 vCPUs (Intel Xeon)."]}